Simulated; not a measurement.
{"formula": "LiInGe", "space_group": "F-43m", "property": "band gap", "method": {"name": "HSE06, without phonons or spin–orbit coupling, but for the values that name the coupling", "program": "dft"}, "notes": ["The change that spin–orbit coupling makes to the gap is from HSE06 made self-consistent with it.", "In our tests on 16 gaps under 4 eV, HSE06 with the coupling was 0.2 eV narrower than measured on average, and it can be 1 eV narrower in an ionic crystal."], "caution": "Some of these results are doubtful; see the notes after them.", "structure": {"cell": {"a": 6.319}, "sites": [["Li", "4a", 0, 0, 0], ["In", "4b", 0.5, 0.5, 0.5], ["Ge", "4c", 0.25, 0.25, 0.25]], "relaxed_in": "r²SCAN", "starting_structure": "a calculated one from the Materials Project"}, "values": {"band_gap_eV": 0.12, "gap_type": "direct", "valence_top_at": "Γ", "conduction_bottom_at": "Γ", "least_direct_gap_eV": 0.12, "band_gap_with_spin_orbit_eV": 0.0}, "ground_state": {"method": "r²SCAN", "program": "dft", "energy_above_hull_meV_per_atom": 0, "band_gap_eV": 0.0, "magnetic_order": "none"}, "notes_on_the_results": {"notes": ["With the coupling, the bands touch or nearly do, so any gap is under 0.05 eV.", "The real crystal may still have a narrow gap.", "The remaining notes are on the crystal's structure and ground state.", "Learned potentials relaxed some other structures of this formula and put them higher, and DFT didn't calculate them, so one may still be lower.", "The ground state's bands, in r²SCAN, touch or overlap only slightly, and that functional can close a real gap."], "on_the_method": {"known_error": "In our tests on 27 semiconductors to which it gave under 1 eV, HSE06 missed the measured gap by 0.2 eV on average."}}, "run_times": {"this_property": ["HSE06 single point with band energies, 4 runs (3 atoms, 6×6×6 k-mesh): from 9 s to 11 s (both of those: bands at 2 k-points) on 16 vCPUs (AMD EPYC), summing to 40 s.", "r²SCAN+SOC single point with band energies (3 atoms, 432 k-points, with a search for the band edges over many further k-points): 7 s on 4 vCPUs (AMD EPYC).", "HSE06+SOC single point (3 atoms, 6×6×6 k-mesh): 27 s on 16 vCPUs (AMD EPYC).", "Together these used 18 vCPU-minutes."]}}